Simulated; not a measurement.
{"formula": "MnSb", "space_group": "P6_3/mmc", "property": "magnetic ground state among collinear orders", "method": {"name": "r²SCAN", "program": "dft", "known_error": "On metals of V to Ni other than oxides and halides in our tests, it told rightly whether a magnet has a net moment or is an antiferromagnet in 82 of 96, made strong magnets' net moments 14% too large on average, and gave moments to 13 of 22 that have no magnetic order."}, "notes": ["The moments are spins alone, and a site's is that within a sphere whose radius is about 0.4 of its atom's shortest bond.", "The values with spin–orbit coupling rest on a further run, with no atom moved and the spins started along c. All the others leave it out.", "The polarisation is averaged over about 0.1 eV.", "Moments that are too large can reverse the polarisation's sign, as they do in iron.", "In our tests r²SCAN made most magnetic metals' net moments too large, a few by over half. A weak moment can be several times too large, and even a large one may not be real.", "r²SCAN's large moments on Mn made several metals' volumes over 5% too large in our tests."], "caution": "Some of these results are doubtful; see the notes after them.", "structure": {"cell": {"a": 4.147, "c": 5.804}, "sites": [["Mn", "2a", 0, 0, 0], ["Sb", "2c", "1/3", "2/3", 0.25]], "relaxed_in": "r²SCAN", "starting_structure": "a measured one from the Crystallography Open Database"}, "values": {"magnetic_order": "ferromagnetic", "kind_of_order_is_decided_in_this_method": true, "net_moment_μB_per_formula_unit": 3.72, "magnetisation_T": 1.0, "site_moments_μB": {"Mn": 3.88, "Sb": -0.17}, "spin_polarisation_at_fermi_level_percent": 4, "with_spin_orbit": {"sizes_of_spin_moments_μB": {"Mn": 3.88, "Sb": 0.17}, "net_spin_moment_μB_per_formula_unit": 3.72}, "without_it_on_the_same_k_points": {"sizes_of_spin_moments_μB": {"Mn": 3.88, "Sb": 0.17}, "net_spin_moment_μB_per_formula_unit": 3.72}, "list_of_orders": [{"order": "parallel spins", "energy_meV_per_magnetic_atom": 0}, {"order": "spins opposed in half of the Mn–Mn pairs at 2.91 Å and none at 4.14 Å", "energy_meV_per_magnetic_atom": 84}, {"order": "spins opposed in all of the Mn–Mn pairs at 2.91 Å and 2/3 at 4.14 Å", "energy_meV_per_magnetic_atom": 90}, {"order": "spins opposed in half of the Mn–Mn pairs at 2.91 Å and 2/3 at 4.14 Å", "energy_meV_per_magnetic_atom": 124}]}, "measured": ["The measured magnetic order is ferromagnetic (quoted by Williams et al., arXiv:1603.02750, 2016).", "The measured net moment is 3.6 μB per formula unit (quoted by Oveshnikov et al., Beilstein Journal of Nanotechnology, 2018).", "A real order can be non-collinear, or repeat over a longer distance than any of the few arrangements that are calculated.", "A measured moment includes the orbital part, which a calculation without spin–orbit coupling leaves out.", "Measured: ordered moment 3.3 μB (powder, for Mn, 293 K, form factor extrapolated to H = 0, neutron diffraction).", "Measured: ordered moment 0.3 μB (for Sb, induced, antiparallel to Mn moment, neutron diffraction).", "Measured: ordered moment 3.3 μB (NiAs type, powder, for Mn, 293 K, magnetic form factor extrapolated to zero scattering vector, neutron diffraction).", "Measured: saturation magnetisation 0.892 T (hexagonal).", "Measured: saturation magnetisation 0.89 T (293 K).", "Measured: saturation moment per atom 1.75 μB (0 K).", "Measured: saturation moment per atom 1.76 μB (extrapolated to 0 K)."], "ground_state": {"method": "r²SCAN", "program": "dft", "energy_above_hull_meV_per_atom": 0}, "notes_on_the_results": {"notes": ["By their coarse meshes of k-points, the list's energies can be several meV off.", "This is the lowest state found from six collinear starts. The list's distances and energies, per Mn, are from rougher runs with fewer k-points, on the structure relaxed from parallel spins. With the two compared states relaxed and with the full k-points, the best other state lies 80 meV per Mn higher. The list leaves out further states, from +164 up."]}}